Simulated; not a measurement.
{"material": "amorphous SiO₂/largely crystalline HfO₂ with an oxide layer of Ta", "family": "dipole layers between amorphous silica and largely crystalline hafnia", "design": {"dopant": "Ta", "codopant": null, "share": 50}, "added_cations_1e14_per_cm2": {"Ta": 7.26}, "method": "Learned potentials made this structure. NEP89 quenched the two films, and PET-MAD relaxed them, and then, with every mass set to 25 u, melted the middle of the stack at 5000 K, held it at 3200 K for 4.5 ps, cooled it to 1400 K in 9 ps and then to 100 K, and relaxed it. r²SCAN at 500 eV (PAW, Γ point, dipole correction) then relaxed it for up to 12 steps, towards 0.12 eV/Å. Atoms tagged 0 stayed where the potentials put them, and those tagged 2 moved as one body. The undoped stacks' and crystalline oxides' values were calculated beforehand in the DFT code, with the same PAW files. A threshold shift is the vacuum step of a blank, which is the same stack with a layer of HfO₂, less this stack's.", "check_against_measurements": "This method missed its check: for six elements, differences between mean shifts were 0.32 V off, where 0.25 was allowed and predicting no change gives 0.44. That supports a large change's direction, and not its size. The other quantities are unchecked.", "limits": "There is no silicon channel, gate metal or fixed charge, and the layer was put at the interface by hand. The potentials have no explicit long-range electrostatics. PET-MAD's energies favour large dipoles more than r²SCAN's do, so it probably exaggerates differences between layers. The slab's free faces can set its gap. The melt's height is fixed by an assumed volume for each oxide, which the added thickness mostly repeats.", "note": "This is one small glass. Its step scatters from glass to glass by 0.6 to 1.2 V, depending on the layer, so only the mean of many is a prediction. A state's shares are as the DFT code divides it among the atoms, and another division would give other shares.", "zero_of_the_shifts": "The blank only adds HfO₂ to HfO₂, which should shift nothing, yet its vacuum step lies 0.26 ± 0.05 V from that of the stack with no layer, for an unknown cause. So the zero of these shifts is unsure by about that much, and those from the blank were mostly more negative than the measured ones. This layer's mean shift is negative from the blank and positive from the stack with no layer, so the calculation doesn't show which way it moves a threshold.", "threshold_shift_of_all_cells_V": {"mean": -0.119, "standard_error": 0.067, "cells": 127, "mean_from_the_stack_with_no_layer": 0.142}, "r2SCAN": {"vacuum_step_hafnia_less_silica_eV": -1.199, "slab_gap_eV": 3.35, "highest_filled_state_shares": {"O": 0.95, "Si": 0.0, "Hf": 0.04, "Ta": 0.0}, "lowest_empty_state_shares": {"O": 0.33, "Si": 0.0, "Hf": 0.01, "Ta": 0.66}, "threshold_shift_V": 0.173, "largest_force_left_eV_per_angstrom": 0.091, "dopants": {"Ta": {"effective_coordination_number": 4.87, "oxygen_bond_angstrom": 1.921, "share_of_its_oxygens_on_Si": 0.28, "share_of_its_oxygens_on_Hf": 0.48}}, "Si_O_Si_bridges": 43, "oxygens_on_one_Si": 10, "O_O_bonds": 0}, "structure_from_the_learned_potentials": {"cell_angstrom": [10.5, 10.5, 30.0], "elements": "O Si O Si O O O O O O Si O Si O O O O Si O Si O O O Si O O Si O O O O Si Si Si O O Si O Si O O O O O O O Si Si Si O Si O Si Si O Si O O O O Si O Si Si O O O O O O Si O O Hf O O O O O O O Hf O O Hf O O Hf Hf Hf Hf O O O O O Hf O O O O O Hf O Hf Hf Hf O Hf O Hf Hf O O O Hf O Hf Hf O O O O Hf O O O O O O Hf O O Hf O O Hf O O Hf Hf O O O Ta O O Ta O O O Ta Ta O O O O O O O O O O Ta Ta Ta O O O Ta O O", "tags": "1000110001011011010110111001100111110001110011100010011110000100000001001121121222111222111222112121122121211221121121122122122221122211211222111111111111111111111111111111", "positions_angstrom": [[1.134, 2.604, 10.708], [8.499, 0.38, 6.558], [6.005, 5.307, 8.15], [9.253, 5.872, 7.093], [7.261, 1.994, 12.034], [7.018, 3.802, 10.028], [2.183, 1.842, 8.339], [8.112, 10.235, 8.001], [0.698, 2.908, 6.419], [6.291, 8.929, 9.355], [9.8, 2.844, 7.266], [10.379, 6.905, 10.833], [1.0, 1.65, 9.407], [5.594, 0.103, 7.532], [3.316, 3.378, 12.239], [9.325, 3.45, 11.195], [1.512, 9.627, 8.008], [6.43, 8.372, 10.864], [10.091, 1.973, 8.602], [9.123, 7.512, 9.922], [4.474, 3.814, 9.992], [7.318, 10.379, 5.546], [6.402, 0.939, 9.908], [3.946, 4.562, 11.313], [6.759, 9.692, 11.814], [7.854, 5.862, 6.261], [1.434, 7.113, 6.244], [0.291, 9.128, 12.168], [2.86, 8.375, 9.936], [1.994, 0.681, 5.978], [9.397, 4.352, 7.632], [0.682, 7.558, 12.125], [10.303, 10.086, 10.971], [10.423, 2.433, 11.793], [0.223, 6.896, 13.529], [4.983, 7.756, 11.324], [5.011, 2.874, 6.343], [5.503, 6.865, 6.043], [4.252, 7.87, 6.051], [7.69, 7.314, 10.741], [2.314, 7.522, 12.236], [1.003, 0.179, 10.078], [9.069, 6.907, 8.357], [4.816, 9.271, 5.335], [9.375, 9.138, 10.01], [3.18, 5.82, 10.651], [7.749, 3.418, 11.415], [2.5, 8.381, 8.399], [2.096, 2.129, 6.735], [8.59, 2.023, 6.536], [3.422, 7.373, 11.068], [5.71, 4.23, 5.762], [5.738, 3.947, 9.027], [0.395, 5.081, 17.416], [1.37, 4.06, 16.603], [6.349, 0.757, 11.533], [0.378, 2.752, 13.287], [1.685, 7.072, 7.864], [0.053, 6.23, 6.125], [9.991, 10.393, 6.252], [1.025, 9.971, 6.478], [7.551, 4.504, 12.612], [6.66, 10.376, 8.714], [6.28, 5.552, 6.55], [3.852, 8.416, 7.518], [5.303, 1.534, 5.461], [3.381, 3.003, 6.309], [5.571, 2.79, 7.888], [1.128, 8.597, 5.649], [9.728, 0.931, 11.672], [5.718, 0.02, 5.909], [2.946, 6.941, 5.558], [1.293, 5.231, 21.032], [6.338, 0.512, 20.332], [6.37, 9.264, 22.845], [0.932, 8.588, 16.981], [9.694, 2.781, 15.854], [6.368, 4.018, 22.846], [2.818, 3.379, 19.683], [8.121, 3.692, 24.657], [8.12, 8.943, 24.658], [4.618, 5.132, 23.14], [4.068, 4.925, 17.716], [1.479, 0.943, 16.373], [8.612, 2.437, 17.421], [9.869, 9.266, 22.842], [1.127, 1.249, 24.605], [8.119, 10.381, 23.132], [0.995, 2.517, 15.139], [9.882, 0.934, 20.243], [6.546, 3.698, 19.993], [9.872, 1.291, 22.651], [4.621, 1.249, 24.604], [2.866, 4.019, 22.847], [3.952, 9.475, 16.849], [5.187, 2.272, 20.289], [4.62, 10.38, 23.133], [2.982, 0.466, 18.87], [1.117, 3.69, 24.665], [6.627, 7.284, 17.037], [5.868, 8.906, 19.918], [6.369, 6.542, 22.655], [2.869, 7.796, 24.236], [4.121, 7.119, 19.389], [2.869, 2.543, 24.232], [6.1, 5.342, 17.19], [9.87, 2.545, 24.233], [0.093, 2.761, 20.397], [4.04, 9.265, 19.037], [1.115, 8.943, 24.659], [1.119, 5.13, 23.139], [9.373, 8.161, 21.015], [4.403, 10.492, 20.979], [2.872, 1.296, 22.645], [8.117, 4.631, 21.024], [10.009, 4.571, 20.349], [4.615, 3.69, 24.66], [5.841, 6.96, 20.503], [3.01, 5.278, 19.87], [9.872, 4.015, 22.846], [8.112, 1.253, 24.602], [2.162, 8.505, 19.647], [1.125, 6.502, 24.609], [1.118, 10.382, 23.131], [8.249, 10.224, 21.036], [2.874, 6.546, 22.652], [2.868, 9.27, 22.85], [9.869, 6.541, 22.655], [8.121, 6.501, 24.61], [6.485, 5.657, 19.148], [2.96, 1.532, 20.456], [6.368, 1.292, 22.646], [4.62, 8.939, 24.658], [6.37, 7.793, 24.237], [2.97, 3.453, 14.911], [6.894, 3.603, 17.9], [9.87, 7.798, 24.234], [4.773, 5.106, 20.981], [1.171, 0.339, 21.018], [6.367, 2.544, 24.23], [8.121, 5.131, 23.137], [4.62, 6.499, 24.614], [7.267, 1.317, 16.357], [9.708, 1.134, 18.293], [4.054, 2.21, 13.54], [6.607, 7.052, 13.703], [2.484, 1.093, 14.024], [6.242, 5.109, 13.778], [1.509, 5.931, 18.329], [5.525, 3.263, 14.076], [7.763, 2.039, 19.866], [3.151, 4.989, 16.044], [0.532, 7.582, 15.287], [4.839, 5.466, 15.338], [10.239, 6.194, 16.471], [10.1, 6.738, 19.762], [4.993, 5.262, 12.338], [4.925, 1.035, 12.303], [1.773, 9.009, 14.696], [4.508, 0.962, 15.324], [10.066, 9.251, 19.461], [5.754, 0.232, 18.33], [9.773, 4.294, 18.286], [7.39, 7.57, 15.346], [2.702, 10.352, 15.6], [0.752, 7.951, 18.711], [9.158, 8.178, 15.285], [7.361, 5.427, 15.472], [6.539, 9.29, 15.387], [5.852, 0.177, 16.442], [7.734, 7.446, 20.803], [2.185, 6.466, 15.535]]}, "structure_after_r2SCAN": {"cell_angstrom": [10.5, 10.5, 30.0], "elements": "O Si O Si O O O O O O Si O Si O O O O Si O Si O O O Si O O Si O O O O Si Si Si O O Si O Si O O O O O O O Si Si Si O Si O Si Si O Si O O O O Si O Si Si O O O O O O Si O O Hf O O O O O O O Hf O O Hf O O Hf Hf Hf Hf O O O O O Hf O O O O O Hf O Hf Hf Hf O Hf O Hf Hf O O O Hf O Hf Hf O O O O Hf O O O O O O Hf O O Hf O O Hf O O Hf Hf O O O Ta O O Ta O O O Ta Ta O O O O O O O O O O Ta Ta Ta O O O Ta O O", "tags": "1000110001011011010110111001100111110001110011100010011110000100000001001121121222111222111222112121122121211221121121122122122221122211211222111111111111111111111111111111", "positions_angstrom": [[1.05, 2.632, 10.701], [8.499, 0.38, 6.558], [6.005, 5.307, 8.15], [9.253, 5.872, 7.093], [7.161, 1.935, 12.055], [6.997, 3.769, 10.034], [2.183, 1.842, 8.339], [8.112, 10.235, 8.001], [0.698, 2.908, 6.419], [6.304, 8.911, 9.325], [9.8, 2.844, 7.266], [10.405, 6.917, 10.774], [0.993, 1.66, 9.409], [5.594, 0.103, 7.532], [3.176, 3.29, 12.184], [9.221, 3.443, 11.266], [1.512, 9.627, 8.008], [6.406, 8.328, 10.826], [10.091, 1.973, 8.602], [9.129, 7.517, 9.91], [4.474, 3.802, 10.001], [7.318, 10.379, 5.546], [6.346, 0.91, 9.915], [3.829, 4.503, 11.297], [6.658, 9.643, 11.807], [7.854, 5.862, 6.261], [1.434, 7.113, 6.244], [0.328, 9.116, 12.14], [2.84, 8.346, 9.94], [1.994, 0.681, 5.978], [9.397, 4.352, 7.632], [0.681, 7.535, 12.096], [10.314, 10.078, 10.96], [10.345, 2.421, 11.786], [0.11, 6.824, 13.428], [4.975, 7.646, 11.233], [5.011, 2.874, 6.343], [5.503, 6.865, 6.043], [4.252, 7.87, 6.051], [7.699, 7.31, 10.732], [2.313, 7.461, 12.24], [1.019, 0.194, 10.086], [9.069, 6.907, 8.357], [4.816, 9.271, 5.335], [9.371, 9.145, 10.004], [3.085, 5.761, 10.596], [7.644, 3.374, 11.46], [2.5, 8.381, 8.399], [2.096, 2.129, 6.735], [8.59, 2.023, 6.536], [3.393, 7.3, 11.042], [5.71, 4.23, 5.762], [5.738, 3.947, 9.027], [0.049, 4.962, 17.395], [1.077, 3.921, 16.655], [6.245, 0.708, 11.534], [0.271, 2.733, 13.287], [1.685, 7.072, 7.864], [0.053, 6.23, 6.125], [9.991, 10.393, 6.252], [1.025, 9.971, 6.478], [7.339, 4.439, 12.651], [6.66, 10.376, 8.714], [6.28, 5.552, 6.55], [3.852, 8.416, 7.518], [5.303, 1.534, 5.461], [3.381, 3.003, 6.309], [5.571, 2.79, 7.888], [1.128, 8.597, 5.649], [9.686, 0.909, 11.645], [5.718, 0.02, 5.909], [2.946, 6.941, 5.558], [0.749, 5.193, 21.064], [5.821, 0.445, 20.384], [5.828, 9.216, 22.879], [0.44, 8.441, 16.937], [9.394, 2.685, 15.796], [5.826, 3.969, 22.881], [2.281, 3.341, 19.732], [7.579, 3.643, 24.692], [7.578, 8.894, 24.692], [4.076, 5.083, 23.174], [3.693, 4.828, 17.739], [1.165, 0.786, 16.286], [8.244, 2.444, 17.336], [9.327, 9.217, 22.876], [0.585, 1.2, 24.639], [7.577, 10.332, 23.166], [0.716, 2.418, 15.165], [9.335, 0.915, 20.279], [6.042, 3.614, 20.063], [9.33, 1.242, 22.685], [4.079, 1.2, 24.638], [2.324, 3.97, 22.881], [3.606, 9.418, 16.849], [4.647, 2.212, 20.328], [4.078, 10.33, 23.167], [2.516, 0.424, 18.883], [0.575, 3.64, 24.699], [6.413, 7.137, 17.12], [5.362, 8.85, 19.939], [5.827, 6.493, 22.689], [2.327, 7.746, 24.271], [3.604, 7.069, 19.434], [2.326, 2.494, 24.266], [5.745, 5.257, 17.248], [9.328, 2.496, 24.267], [-0.468, 2.741, 20.404], [3.549, 9.216, 19.047], [0.573, 8.894, 24.693], [0.577, 5.081, 23.174], [8.845, 8.134, 21.022], [3.873, 10.422, 21.01], [2.33, 1.247, 22.679], [7.608, 4.584, 21.05], [9.486, 4.559, 20.335], [4.073, 3.641, 24.695], [5.324, 6.904, 20.542], [2.478, 5.231, 19.939], [9.33, 3.966, 22.88], [7.57, 1.204, 24.636], [1.661, 8.47, 19.617], [0.583, 6.453, 24.643], [0.576, 10.333, 23.166], [7.734, 10.13, 21.067], [2.332, 6.496, 22.687], [2.326, 9.221, 22.884], [9.327, 6.492, 22.689], [7.579, 6.452, 24.644], [5.953, 5.568, 19.214], [2.451, 1.477, 20.472], [5.825, 1.243, 22.68], [4.078, 8.89, 24.692], [5.828, 7.744, 24.271], [2.715, 3.275, 14.923], [6.538, 3.536, 17.972], [9.328, 7.749, 24.268], [4.239, 5.061, 21.034], [0.628, 0.31, 21.035], [5.825, 2.495, 24.264], [7.579, 5.082, 23.172], [4.077, 6.45, 24.648], [6.874, 1.291, 16.346], [9.188, 1.127, 18.317], [3.824, 2.084, 13.496], [6.275, 6.942, 13.796], [2.257, 0.929, 13.913], [6.01, 4.967, 13.845], [1.033, 5.872, 18.368], [5.283, 3.142, 14.068], [7.241, 1.963, 20.053], [2.86, 4.829, 16.045], [0.244, 7.4, 15.245], [4.563, 5.312, 15.374], [9.912, 5.97, 16.321], [9.576, 6.71, 19.751], [4.766, 5.215, 12.405], [4.797, 0.97, 12.273], [1.528, 8.821, 14.702], [4.242, 0.836, 15.267], [9.548, 9.212, 19.44], [5.34, 0.214, 18.363], [9.371, 4.224, 18.242], [7.112, 7.446, 15.394], [2.421, 10.235, 15.498], [0.237, 7.917, 18.704], [8.877, 8.003, 15.146], [7.075, 5.281, 15.528], [6.294, 9.177, 15.528], [5.516, 0.09, 16.483], [7.228, 7.368, 20.847], [1.89, 6.308, 15.554]]}, "run_times": ["melt and quench of 2 cells with the learned potential PET-MAD, 64 runs (172 atoms): 2,169 to 5,211 s each on 4 vCPUs (AMD EPYC, Intel Xeon).", "r²SCAN relaxation, 128 runs (172 atoms): 123 to 933 s each on 16 vCPUs (AMD EPYC, Intel Xeon).", "HSE06 single point, 4 runs (172 atoms): 501 to 856 s each on 16 vCPUs (AMD EPYC, Intel Xeon)."]}